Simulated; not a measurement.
{"formula": "C6H12Li2O12S2", "space_group": "P-1", "property": "lattice thermal conductivity", "of": {"temperature_K": 300}, "method": {"name": "the phonons' Boltzmann equation with three-phonon, four-phonon and isotope scattering, and wave-like tunnelling between branches, on forces from r²SCAN+rVV10", "program": "The DFT code, phono3py 4.13 and FourPhonon 1.3, with our own scripts for the force constants", "known_error": "In our tests near 300 K, some in PBEsol, crystals that were too anharmonic for this method or had imaginary modes came out at 0.3 to 4 times the measured value."}, "notes": ["An element's sites are numbered in the order in which the structure lists them.", "Wavevectors q are in the reciprocal axes of the conventional cell.", "The remaining notes are on the crystal's structure and ground state.", "The gap in r²SCAN+rVV10 is typically 20 to 30% too narrow, by our tests."], "caution": "Some of these results are doubtful; see the notes after them.", "values": {"conductivity_W_per_m_K": null}, "structure": {"cell": {"a": 6.196, "b": 7.092, "c": 8.088, "alpha": 72.7, "beta": 69.34, "gamma": 66.55}, "sites": [["Li", "2i", 0.1975, 0.318, 0.0997], ["H", "2i", 0.0928, 0.0071, 0.3101], ["H", "2i", 0.1787, 0.0953, 0.4203], ["H", "2i", 0.2849, 0.6739, 0.8733], ["H", "2i", 0.3489, 0.6967, 0.0837], ["H", "2i", 0.3609, 0.9042, 0.9478], ["H", "2i", 0.4679, 0.2195, 0.3959], ["C", "2i", 0.3409, 0.3938, 0.6075], ["C", "2i", 0.3581, 0.5504, 0.6691], ["C", "2i", 0.4816, 0.3425, 0.4407], ["O", "2i", 0.1084, 0.5684, 0.2243], ["O", "2i", 0.1454, 0.1112, 0.6552], ["O", "2i", 0.2026, 0.0796, 0.2992], ["O", "2i", 0.1996, 0.1686, 0.9173], ["O", "2i", 0.2183, 0.5919, 0.8348], ["O", "2i", 0.4336, 0.751, 0.9633], ["S", "2i", 0.1301, 0.2664, 0.7476]], "relaxed_in": "r²SCAN+rVV10", "starting_structure": "a measured one from the Crystallography Open Database"}, "ground_state": {"method": "r²SCAN+rVV10", "program": "dft", "energy_above_hull_meV_per_atom": 104, "magnetic_order": "none"}, "notes_on_the_results": {"notes": ["The conductivity isn't settled, since the calculation gives its phonons a mean width of 16.5% of their frequencies, counting none as over 100%, which is too wide for the method, whose limit is 8%. That width may be the method's error, since the crystal has stiff bonds, with phonons up to 3691 cm⁻¹, and where such bonds swing, as in a molecular ion, this method can overstate four-phonon scattering. Without four-phonon scattering, whose calculated rates are unsure once they are so high, the mean width would be 3.2%. The fitted force constants give no imaginary phonon.", "Much of the heat would pass by tunnelling between modes, which this method overestimates in a crystal of weakly bound layers, chains or molecules. The solution itself came to 1.83 W/(m K), as a mean over directions. That and the figures below may be far off, and count as no values. In our tests, crystals that were too anharmonic mostly came out at 0.4 to 0.9 times their measured conductivities, but CuI at 4 times. The force constants were fitted to the forces in 142 randomly displaced supercells, with Born charges found by perturbation theory with r²SCAN.", "By direction, the solution came to 1.74 W/(m K) along a, 1.94 along b and 2.04 along c, and its principal values are 1.11, 2.08 and 2.29. The lowest lies 40° from the normal to b and c. The lowest isn't settled, since much of it is tunnelling between modes, which this method overestimates across weakly bound layers or chains. The middle principal value, 2.08, may be too high, since 60% of it is tunnelling between modes, which this method overestimates across weakly bound chains or molecules.", "The heat capacity is 2.30 MJ/(m³ K). In displacements as large as classical thermal motion's, the cubic forces are 15% of the harmonic ones. The strongest bonds set that figure, which says little of a loosely held atom. Over all the modes, most of which carry little heat, the phonons' widths are on average 16.5% of their frequencies, and would be 3.2% without four-phonon scattering. Four-phonon collisions make 31% of the scattering of those that carry the heat.", "Half of the heat is carried by phonons below 48 cm⁻¹, and nine tenths below 166, in a spectrum that reaches 3691 and whose widest gap runs from 1710 to 3089. Half is carried by free paths of over 7.9 nm, in modes that hold 0.64% of the heat capacity. Half is carried by phonons that are faster than 2.7 km/s, and half by those that live longer than 2.7 ps. These medians follow whichever modes still carry the heat, so more scattering can raise them.", "By frequency, in steps of 25 cm⁻¹ from zero, the shares of the heat are 13, 41, 23, 5, 3, 3, 3, 2, 2 and 2%, with 4% above 250. By branch, counted from the lowest at each wavevector, the first 6 carry 34, 25, 20, 3, 1 and 1%, and the other 96 together 17%.", "These are the 8 modes with the largest shares of the heat on this mesh of 175 wavevectors, each with its number of equivalent wavevectors, its frequency, speed and lifetime, and their joint share: branch 3 at q = (1/7, 0, 0), ×2, 45 cm⁻¹, 5.9 km/s, 3.7 ps, 4.1%; branch 1 at q = (1/7, 0, 0), ×2, 23 cm⁻¹, 3.5 km/s, 11 ps, 4.0%; branch 3 at q = (0, 0, 1/5), ×2, 53 cm⁻¹, 5.7 km/s, 3.5 ps, 3.8%; branch 2 at q = (1/7, 0, 0), ×2, 29 cm⁻¹, 3.5 km/s, 9.6 ps, 3.7%; branch 3 at q = (0, 1/5, 0), ×2, 48 cm⁻¹, 4.3 km/s, 3.9 ps, 2.7%; branch 2 at q = (0, 1/5, 0), ×2, 31 cm⁻¹, 3.5 km/s, 5.8 ps, 2.6%; branch 1 at q = (1/7, −1/5, 1/5), ×2, 33 cm⁻¹, 4.4 km/s, 5.3 ps, 2.6%; branch 1 at q = (0, 1/5, 0), ×2, 23 cm⁻¹, 2.5 km/s, 11 ps, 2.4%. The modes nearest Γ also stand for the longer waves that the mesh misses, so their shares, and those of the lowest frequencies, depend on the mesh. The four-phonon rates are sampled at random, so the lifetime and share of a mode that is scattered mostly that way can be far off.", "It would be 28% higher without four-phonon scattering, the same with one isotope of each element, and the same by relaxation times, which treat every collision as resisting the flow. Tunnelling between modes gives 55% of it, or 1.0 W/(m K), which is left out of the shares of the heat above. Our own correction for the longest sound waves, which phono3py's mesh samples poorly, gives 9% of the conductivity. In grains of 100 nm, whose walls scatter every phonon, it is 1.73 W/(m K), or 95% as much. That includes 1.0 W/(m K) of tunnelling, which was calculated again with the walls' scattering added to the modes' widths. Of the heat in those grains, tunnelling aside, half is carried below 50 cm⁻¹ and nine tenths below 175, and the lowest three branches carry 75%. Tunnelling isn't calculated again for the mean values without four-phonon scattering and with one isotope of each element, but is held at 1.0 W/(m K).", "By the fitted force constants, the lowest optical mode at Γ is 82 cm⁻¹, with 70% of its kinetic energy on O (29% on O2 and 15% on O3) and 23% on S; and the lowest mode of the waves that double the cell, at q = (0, 0, 1/2), is 39 cm⁻¹, with 70% of its kinetic energy on O (16% on O5 and 13% on O3) and 16% on S. Under 40 cm⁻¹ the fit can be off by tens of cm⁻¹, and can hide a weak instability. A mode can be low because its atoms are heavy, so these shares needn't show which atom is held most loosely.", "At 300 K its phonons are strongly damped. Heat then also shifts their frequencies, which is left out, and can change the value by a third or more. The widths and the four-phonon share may be too high, and the conductivity too low, since the crystal has stiff bonds, with phonons up to 3691 cm⁻¹, and where such bonds swing, as in a molecular ion, this method can overstate four-phonon scattering. Hydrogen's zero-point motion is large, and its effect on the force constants is left out. In our test, r²SCAN gave LiH 1.5 times its measured conductivity, and NaH 3 times a pressed pellet's.", "A separate calculation of its harmonic spectrum, by frozen waves, found no imaginary mode at its own wavevectors.", "The remaining notes are on the crystal's structure and ground state.", "Its volume ends 6% smaller than in the measured structure from which it began. The calculation leaves out thermal and zero-point expansion."]}, "run_times": {"this_property": ["Drawing of randomly displaced supercells: 9 s on 4 vCPUs (Intel Xeon).", "r²SCAN+rVV10 single point, 146 runs: from 4 s (136 atoms, 2 k-points) to 29 s (170 atoms, 2×2×2 k-mesh) on 16 vCPUs, summing to 26 min.", "r²SCAN DFPT permittivity and Born charges with their ground state (34 atoms, 48 k-points, further k-points of its own for the field's response): 30 s on 16 vCPUs (Intel Xeon).", "phono3py and FourPhonon, phonon Boltzmann transport with three-phonon scattering and randomly sampled four-phonon processes, after a fit of force constants to given forces (34 atoms, 175 three-phonon q-points): 54 min on 32 vCPUs (AMD EPYC).", "Together these used 36 vCPU-hours."]}}